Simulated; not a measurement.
{"formula": "Na2Al2As3", "space_group": "P2_1/c", "property": "effective masses", "method": {"name": "r²SCAN without spin–orbit coupling or phonons, as the bare bands' conductivity masses, averaged over each edge's carriers at 300 K", "program": "The DFT code and BoltzTraP2 26.3.1", "known_error": "In our tests against HSE06 with spin–orbit coupling, r²SCAN's mean masses were 8% off for the electrons of 12 semiconductors and 13% off for the holes of nine, which were mostly too light."}, "notes": ["A carrier's mass is the harmonic mean over directions.", "The distance to the next band is the least at one k-point, among the states within 0.1 eV of the edge.", "Coordinates of k are in the reciprocal axes of the conventional cell.", "The remaining notes are on the crystal's structure and ground state.", "The gap in r²SCAN is typically 20 to 30% too narrow, by our tests."], "values": {"electron_mass_mₑ": 0.47, "electron_masses_by_direction_mₑ": {"along b": 0.23, "at 4° from a": 0.7, "at 4° from the normal to the ab plane": 1.8}, "electron_density_of_states_mass_mₑ": 0.9, "effective_density_of_conduction_states_at_300_K_per_cm3": 2.1e+19, "conduction_bottom_at": "zone-boundary point k = (0, 0.5, 0)", "distance_to_the_next_conduction_band_eV": 0.0, "hole_mass_mₑ": 1.9, "hole_masses_by_direction_mₑ": {"along b": 1.4, "at 5° from [101]": 2.1, "along [10−1]": 2.7}, "hole_density_of_states_mass_mₑ": 2.9, "effective_density_of_valence_states_at_300_K_per_cm3": 1.2e+20, "valence_top_at": "near k = (0.02, 0.4, −0.01)", "distance_to_the_next_valence_band_eV": 0.0}, "structure": {"cell": {"a": 13.119, "b": 6.731, "c": 14.413, "beta": 89.67}, "sites": [["Na", "4e", 0.067, 0.103, 0.0842], ["Na", "4e", 0.1498, 0.5901, 0.0193], ["Na", "4e", 0.3611, 0.0565, 0.0094], ["Na", "4e", 0.4131, 0.5486, 0.1068], ["Al", "4e", 0.0888, 0.7367, 0.2593], ["Al", "4e", 0.1842, 0.2139, 0.3348], ["Al", "4e", 0.3103, 0.7371, 0.3275], ["Al", "4e", 0.4066, 0.2039, 0.27], ["As", "4e", 0.021, 0.0316, 0.3423], ["As", "4e", 0.1603, 0.5502, 0.3951], ["As", "4e", 0.2463, 0.6618, 0.6701], ["As", "4e", 0.2505, 0.2102, 0.1744], ["As", "4e", 0.3378, 0.0462, 0.4132], ["As", "4e", 0.4652, 0.5309, 0.3257]], "relaxed_in": "r²SCAN", "starting_structure": "a measured one from the Crystallography Open Database"}, "ground_state": {"method": "r²SCAN", "program": "dft", "energy_above_hull_meV_per_atom": 0, "magnetic_order": "none"}, "notes_on_the_results": {"notes": ["Two bands meet at the conduction bottom, to within 5 meV."]}, "run_times": {"this_property": ["r²SCAN single point with band energies, 7 runs (56 atoms, 8 k-points): from 7 s (bands at 1 k-point) to 9.7 min (bands at 320 k-points) on 16 vCPUs, summing to 34 min.", "BoltzTraP2, band interpolation and Boltzmann transport (56 atoms, 12 bands, 627 irreducible k-points): 8 s on 4 vCPUs (Intel Xeon).", "Together these used 9.1 vCPU-hours."]}}